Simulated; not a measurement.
{"formula": "Cr3Se4", "space_group": "C2/m", "property": "band gap", "method": {"name": "HSE06, without phonons or spin–orbit coupling", "program": "dft"}, "notes": ["HSE06 exaggerates a metal's splitting of the spins, and can make a half-metal of one that really has no such gap, or no moments.", "The calculation keeps the crystal's symmetry, so it could miss a gap that needs orbitals or charges to order, or atoms to pair.", "The remaining notes are on the crystal's structure and ground state.", "Without a U, r²SCAN can turn an insulating sulfide or selenide with moments into a metal, as r²SCAN did GaV₄S₈ in our tests, though most such metals had no gap in HSE06 either.", "r²SCAN can give a metal moments that are too large, or that the real one lacks, and can choose the wrong order.", "r²SCAN's large moments on Cr made several metals' volumes over 5% too large in our tests."], "caution": "Some of these results are doubtful; see the notes after them.", "structure": {"cell": {"a": 13.378, "b": 3.669, "c": 6.414, "beta": 117.13}, "sites": [["Cr", "2a", 0, 0, 0], ["Cr", "4i", 0.2616, 0, 0.2797], ["Se", "4i", 0.1243, 0, 0.4515], ["Se", "4i", 0.3656, 0, 0.0219]], "relaxed_in": "r²SCAN", "starting_structure": "a calculated one from the Materials Project"}, "values": {"band_gap_eV": 0.0, "gap_of_one_spin_eV": 2.14}, "ground_state": {"method": "r²SCAN", "program": "dft", "energy_above_hull_meV_per_atom": 0, "band_gap_eV": 0.0, "magnetic_order": "ferromagnetic"}, "notes_on_the_results": {"notes": ["It is a half-metal in HSE06: the minority spin has a gap of 2.14 eV, with the Fermi level about 1.3 eV above the gap's lower edge.", "In r²SCAN it is a half-metal too."], "on_the_method": {"known_error": "In our tests HSE06 and r²SCAN disagreed on which magnets are half-metals, as on Co₂MnSi and Co₂FeSi, and we have no test of one spin's gap against measurement."}}, "run_times": {"this_property": ["HSE06 single point with band energies, 2 runs (7 atoms, 135 k-points, bands at 12 k-points, spin-polarised): 5.3 to 6.2 min each on 16 vCPUs (AMD EPYC).", "PBEsol+U single point, 6 runs (7 atoms, 30 k-points, spin-polarised): 3 to 16 s each on 4 vCPUs, summing to 60 s.", "PBEsol+U search for the lowest filling of the orbitals (7 atoms, 30 k-points, spin-polarised, light settings): 8 s on 4 vCPUs (Intel Xeon).", "Together these used 3.1 vCPU-hours."]}}